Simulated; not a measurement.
{"series": "dissociative adsorption, as the crystal changes (reaction: GeH₄(g) → GeH₃* + H*; face: (001)-2×1; cover of the other sites: none; site: the two atoms of one dimer; strain: strained by +1.5% in its plane)", "what_changes": "the crystal", "about": "These values are gathered from the members' own records, and the series may have further members that aren't given here. A pair of members is compared in the methods that have both. The methods disagree on it if two put it in opposite orders, each by more than any stated margin, and it's otherwise too close to tell if one is within that margin. Signs are counted likewise. A percentage is null where the mean size is within the margin. Agreement between methods doesn't show that they're right.", "quantities": [{"quantity": "the barrier from the lowest earlier minimum on the surface to the saddle, in eV", "methods_and_checks": ["Plane-wave PAW DFT on slabs in the DFT code, with no zero-point terms. A learned potential proposed the structures, r²SCAN+rVV10 converged them, and any other method is a single point on those. This sort of step missed our check against measurements. Against 3 measured activation energies of hydrides' and HCl's sticking on Si(001) and Ge(001), with zero-point terms added and the lowest of our mechanisms for each, r²SCAN+rVV10 was off by 0.33 eV on average (98% of their mean size), and too low in each. On the same structures the error was 0.26 eV (77%) in HSE06-D3(BJ), 0.21 eV (62%) in rev-vdW-DF2, 0.19 eV (57%) in RPBE. An apparent activation energy of sticking is only a rough measure of the saddle's energy from the gas. RPBE has no dispersion term, so can put a state that dispersion binds, as it does a large adsorbed molecule, far too high. The methods' agreement is therefore also counted without it."], "members": [{"member": "Ge, at the two atoms of one dimer (bare Ge and bare Ge)", "r²SCAN+rVV10": 0.58, "HSE06-D3(BJ)": 0.68, "rev-vdW-DF2": 0.63, "RPBE": 0.51}, {"member": "Si, at the two atoms of one dimer (bare Si and bare Si)", "r²SCAN+rVV10": 0.31, "HSE06-D3(BJ)": 0.36, "rev-vdW-DF2": 0.34, "RPBE": 0.18}], "agreement": {"margin": 0.03, "all methods but RPBE": {"on_each_member's_sign": {"agree": 2, "disagree": 0}, "on_each_pair's_order": {"agree": 1, "disagree": 0}}, "all methods": {"on_each_member's_sign": {"agree": 2, "disagree": 0}, "on_each_pair's_order": {"agree": 1, "disagree": 0}}, "HSE06-D3(BJ) against r²SCAN+rVV10": {"on_each_member's_sign": {"agree": 2, "disagree": 0}, "on_each_pair's_order": {"agree": 1, "disagree": 0}, "mean_difference": 0.075, "mean_absolute_difference_as_percent_of_the_mean_size": 16.9, "mean_absolute_difference_in_changes_between_members_as_percent_of_their_mean_size": 18.5}, "rev-vdW-DF2 against r²SCAN+rVV10": {"on_each_member's_sign": {"agree": 2, "disagree": 0}, "on_each_pair's_order": {"agree": 1, "disagree": 0}, "mean_difference": 0.04, "mean_absolute_difference_as_percent_of_the_mean_size": 9.0, "mean_absolute_difference_in_changes_between_members_as_percent_of_their_mean_size": 7.4}, "RPBE against r²SCAN+rVV10": {"on_each_member's_sign": {"agree": 2, "disagree": 0}, "on_each_pair's_order": {"agree": 1, "disagree": 0}, "mean_difference": -0.1, "mean_absolute_difference_as_percent_of_the_mean_size": 22.5, "mean_absolute_difference_in_changes_between_members_as_percent_of_their_mean_size": 22.2}}}, {"quantity": "the largest rise on the whole way from the reactants to the products, any desorption included, in eV", "methods_and_checks": ["Plane-wave PAW DFT on slabs in the DFT code, with no zero-point terms. A learned potential proposed the structures, r²SCAN+rVV10 converged them, and any other method is a single point on those. This sort of step missed our check against measurements. Against 3 measured activation energies of hydrides' and HCl's sticking on Si(001) and Ge(001), with zero-point terms added and the lowest of our mechanisms for each, r²SCAN+rVV10 was off by 0.33 eV on average (98% of their mean size), and too low in each. On the same structures the error was 0.26 eV (77%) in HSE06-D3(BJ), 0.21 eV (62%) in rev-vdW-DF2, 0.19 eV (57%) in RPBE. An apparent activation energy of sticking is only a rough measure of the saddle's energy from the gas. RPBE has no dispersion term, so can put a state that dispersion binds, as it does a large adsorbed molecule, far too high. The methods' agreement is therefore also counted without it."], "members": [{"member": "Ge, at the two atoms of one dimer (bare Ge and bare Ge)", "r²SCAN+rVV10": 0.58, "HSE06-D3(BJ)": 0.68, "rev-vdW-DF2": 0.63, "RPBE": 0.69}, {"member": "Si, at the two atoms of one dimer (bare Si and bare Si)", "r²SCAN+rVV10": 0.31, "HSE06-D3(BJ)": 0.36, "rev-vdW-DF2": 0.34, "RPBE": 0.25}], "agreement": {"margin": 0.03, "all methods but RPBE": {"on_each_member's_sign": {"agree": 2, "disagree": 0}, "on_each_pair's_order": {"agree": 1, "disagree": 0}}, "all methods": {"on_each_member's_sign": {"agree": 2, "disagree": 0}, "on_each_pair's_order": {"agree": 1, "disagree": 0}}, "HSE06-D3(BJ) against r²SCAN+rVV10": {"on_each_member's_sign": {"agree": 2, "disagree": 0}, "on_each_pair's_order": {"agree": 1, "disagree": 0}, "mean_difference": 0.075, "mean_absolute_difference_as_percent_of_the_mean_size": 16.9, "mean_absolute_difference_in_changes_between_members_as_percent_of_their_mean_size": 18.5}, "rev-vdW-DF2 against r²SCAN+rVV10": {"on_each_member's_sign": {"agree": 2, "disagree": 0}, "on_each_pair's_order": {"agree": 1, "disagree": 0}, "mean_difference": 0.04, "mean_absolute_difference_as_percent_of_the_mean_size": 9.0, "mean_absolute_difference_in_changes_between_members_as_percent_of_their_mean_size": 7.4}, "RPBE against r²SCAN+rVV10": {"on_each_member's_sign": {"agree": 2, "disagree": 0}, "on_each_pair's_order": {"agree": 1, "disagree": 0}, "mean_difference": 0.025, "mean_absolute_difference_as_percent_of_the_mean_size": 19.1, "mean_absolute_difference_in_changes_between_members_as_percent_of_their_mean_size": 63.0}}}, {"quantity": "the saddle's energy from the gas, in eV", "methods_and_checks": ["Plane-wave PAW DFT on slabs in the DFT code, with no zero-point terms. A learned potential proposed the structures, r²SCAN+rVV10 converged them, and any other method is a single point on those. This sort of step missed our check against measurements. Against 3 measured activation energies of hydrides' and HCl's sticking on Si(001) and Ge(001), with zero-point terms added and the lowest of our mechanisms for each, r²SCAN+rVV10 was off by 0.33 eV on average (98% of their mean size), and too low in each. On the same structures the error was 0.26 eV (77%) in HSE06-D3(BJ), 0.21 eV (62%) in rev-vdW-DF2, 0.19 eV (57%) in RPBE. An apparent activation energy of sticking is only a rough measure of the saddle's energy from the gas. RPBE has no dispersion term, so can put a state that dispersion binds, as it does a large adsorbed molecule, far too high. The methods' agreement is therefore also counted without it."], "members": [{"member": "Ge, at the two atoms of one dimer (bare Ge and bare Ge)", "r²SCAN+rVV10": 0.18, "HSE06-D3(BJ)": 0.18, "rev-vdW-DF2": 0.32, "RPBE": 0.69}, {"member": "Si, at the two atoms of one dimer (bare Si and bare Si)", "r²SCAN+rVV10": -0.17, "HSE06-D3(BJ)": -0.24, "rev-vdW-DF2": -0.1, "RPBE": 0.25}], "agreement": {"margin": 0.03, "all methods but RPBE": {"on_each_member's_sign": {"agree": 2, "disagree": 0}, "on_each_pair's_order": {"agree": 1, "disagree": 0}}, "all methods": {"on_each_member's_sign": {"agree": 1, "disagree": 1}, "on_each_pair's_order": {"agree": 1, "disagree": 0}}, "HSE06-D3(BJ) against r²SCAN+rVV10": {"on_each_member's_sign": {"agree": 2, "disagree": 0}, "on_each_pair's_order": {"agree": 1, "disagree": 0}, "mean_difference": -0.035, "mean_absolute_difference_as_percent_of_the_mean_size": 20.0, "mean_absolute_difference_in_changes_between_members_as_percent_of_their_mean_size": 20.0}, "rev-vdW-DF2 against r²SCAN+rVV10": {"on_each_member's_sign": {"agree": 2, "disagree": 0}, "on_each_pair's_order": {"agree": 1, "disagree": 0}, "mean_difference": 0.105, "mean_absolute_difference_as_percent_of_the_mean_size": 60.0, "mean_absolute_difference_in_changes_between_members_as_percent_of_their_mean_size": 20.0}, "RPBE against r²SCAN+rVV10": {"on_each_member's_sign": {"agree": 1, "disagree": 1}, "on_each_pair's_order": {"agree": 1, "disagree": 0}, "mean_difference": 0.465, "mean_absolute_difference_as_percent_of_the_mean_size": 265.7, "mean_absolute_difference_in_changes_between_members_as_percent_of_their_mean_size": 25.7}}}, {"quantity": "the adsorption energy, in eV", "methods_and_checks": ["Plane-wave PAW DFT on slabs in the DFT code, with no zero-point terms. A learned potential proposed the structures, r²SCAN+rVV10 converged them, and any other method is a single point on those. This sort of step missed our check against measurements. Against 3 measured activation energies of hydrides' and HCl's sticking on Si(001) and Ge(001), with zero-point terms added and the lowest of our mechanisms for each, r²SCAN+rVV10 was off by 0.33 eV on average (98% of their mean size), and too low in each. On the same structures the error was 0.26 eV (77%) in HSE06-D3(BJ), 0.21 eV (62%) in rev-vdW-DF2, 0.19 eV (57%) in RPBE. An apparent activation energy of sticking is only a rough measure of the saddle's energy from the gas. RPBE has no dispersion term, so can put a state that dispersion binds, as it does a large adsorbed molecule, far too high. The methods' agreement is therefore also counted without it."], "members": [{"member": "Ge, at the two atoms of one dimer (bare Ge and bare Ge)", "r²SCAN+rVV10": -0.4, "HSE06-D3(BJ)": -0.5, "rev-vdW-DF2": -0.31, "RPBE": 0.17}, {"member": "Si, at the two atoms of one dimer (bare Si and bare Si)", "r²SCAN+rVV10": -0.48, "HSE06-D3(BJ)": -0.59, "rev-vdW-DF2": -0.44, "RPBE": 0.07}], "agreement": {"margin": 0.03, "all methods but RPBE": {"on_each_member's_sign": {"agree": 2, "disagree": 0}, "on_each_pair's_order": {"agree": 1, "disagree": 0}}, "all methods": {"on_each_member's_sign": {"agree": 0, "disagree": 2}, "on_each_pair's_order": {"agree": 1, "disagree": 0}}, "HSE06-D3(BJ) against r²SCAN+rVV10": {"on_each_member's_sign": {"agree": 2, "disagree": 0}, "on_each_pair's_order": {"agree": 1, "disagree": 0}, "mean_difference": -0.105, "mean_absolute_difference_as_percent_of_the_mean_size": 23.9, "mean_absolute_difference_in_changes_between_members_as_percent_of_their_mean_size": 12.5}, "rev-vdW-DF2 against r²SCAN+rVV10": {"on_each_member's_sign": {"agree": 2, "disagree": 0}, "on_each_pair's_order": {"agree": 1, "disagree": 0}, "mean_difference": 0.065, "mean_absolute_difference_as_percent_of_the_mean_size": 14.8, "mean_absolute_difference_in_changes_between_members_as_percent_of_their_mean_size": 62.5}, "RPBE against r²SCAN+rVV10": {"on_each_member's_sign": {"agree": 0, "disagree": 2}, "on_each_pair's_order": {"agree": 1, "disagree": 0}, "mean_difference": 0.56, "mean_absolute_difference_as_percent_of_the_mean_size": 127.3, "mean_absolute_difference_in_changes_between_members_as_percent_of_their_mean_size": 25.0}}}, {"quantity": "the reaction energy, in eV", "methods_and_checks": ["Plane-wave PAW DFT on slabs in the DFT code, with no zero-point terms. A learned potential proposed the structures, r²SCAN+rVV10 converged them, and any other method is a single point on those. This sort of step missed our check against measurements. Against 3 measured activation energies of hydrides' and HCl's sticking on Si(001) and Ge(001), with zero-point terms added and the lowest of our mechanisms for each, r²SCAN+rVV10 was off by 0.33 eV on average (98% of their mean size), and too low in each. On the same structures the error was 0.26 eV (77%) in HSE06-D3(BJ), 0.21 eV (62%) in rev-vdW-DF2, 0.19 eV (57%) in RPBE. An apparent activation energy of sticking is only a rough measure of the saddle's energy from the gas. RPBE has no dispersion term, so can put a state that dispersion binds, as it does a large adsorbed molecule, far too high. The methods' agreement is therefore also counted without it."], "members": [{"member": "Ge, at the two atoms of one dimer (bare Ge and bare Ge)", "r²SCAN+rVV10": -1.69, "HSE06-D3(BJ)": -1.74, "rev-vdW-DF2": -1.31, "RPBE": -0.97}, {"member": "Si, at the two atoms of one dimer (bare Si and bare Si)", "r²SCAN+rVV10": -2.4, "HSE06-D3(BJ)": -2.44, "rev-vdW-DF2": -2.17, "RPBE": -1.82}], "agreement": {"margin": 0.03, "all methods but RPBE": {"on_each_member's_sign": {"agree": 2, "disagree": 0}, "on_each_pair's_order": {"agree": 1, "disagree": 0}}, "all methods": {"on_each_member's_sign": {"agree": 2, "disagree": 0}, "on_each_pair's_order": {"agree": 1, "disagree": 0}}, "HSE06-D3(BJ) against r²SCAN+rVV10": {"on_each_member's_sign": {"agree": 2, "disagree": 0}, "on_each_pair's_order": {"agree": 1, "disagree": 0}, "mean_difference": -0.045, "mean_absolute_difference_as_percent_of_the_mean_size": 2.2, "mean_absolute_difference_in_changes_between_members_as_percent_of_their_mean_size": 1.4}, "rev-vdW-DF2 against r²SCAN+rVV10": {"on_each_member's_sign": {"agree": 2, "disagree": 0}, "on_each_pair's_order": {"agree": 1, "disagree": 0}, "mean_difference": 0.305, "mean_absolute_difference_as_percent_of_the_mean_size": 14.9, "mean_absolute_difference_in_changes_between_members_as_percent_of_their_mean_size": 21.1}, "RPBE against r²SCAN+rVV10": {"on_each_member's_sign": {"agree": 2, "disagree": 0}, "on_each_pair's_order": {"agree": 1, "disagree": 0}, "mean_difference": 0.65, "mean_absolute_difference_as_percent_of_the_mean_size": 31.8, "mean_absolute_difference_in_changes_between_members_as_percent_of_their_mean_size": 19.7}}}]}